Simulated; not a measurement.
{"formula": "SrIrAs2", "space_group": "R-3m", "property": "electric field gradients and quadrupole couplings", "method": {"name": "r²SCAN", "program": "dft", "known_error": "These runs use's own PAW data, which differ from the ground state's."}, "notes": ["The gradients are for atoms at rest. Vzz is the tensor's principal value of largest size. A coupling is the size of eQVzz/h, for the isotope's tabulated quadrupole moment Q (Stone, IAEA, INDC(NDS)-0833, 2021).", "Spin–orbit coupling is left out, which can move the gradients at and beside Ir. In our tests it moved some heavy elements' by next to nothing, and Bi's in Bi₂Se₃ by over half."], "caution": "Some of these results are doubtful; see the notes after them.", "values": {"sites": {"Sr": {"Vzz_1e21_V_per_m2": 1.64, "asymmetry": 0.0, "isotope": "87Sr", "quadrupole_coupling_size_MHz": 12.1, "highest_NQR_line_MHz": 2.02}, "Ir": {"Vzz_1e21_V_per_m2": 9.71, "asymmetry": 0.0, "Vzz_axis": "along c", "isotope": "191Ir", "quadrupole_coupling_size_MHz": 192, "highest_NQR_line_MHz": 95.8}, "As": {"Vzz_1e21_V_per_m2": 3.51, "asymmetry": 0.0, "isotope": "75As", "quadrupole_coupling_size_MHz": 26.4, "highest_NQR_line_MHz": 13.2}}}, "structure": {"cell": {"a": 4.104, "c": 17.393}, "sites": [["Sr", "3a", 0, 0, 0], ["Ir", "3b", 0, 0, 0.5], ["As", "6c", 0, 0, 0.2207]], "relaxed_in": "r²SCAN", "starting_structure": "a calculated one from the Alexandria database"}, "ground_state": {"method": "r²SCAN", "program": "dft", "energy_above_hull_meV_per_atom": 99, "magnetic_order": "none"}, "notes_on_the_results": {"notes": ["By Löwdin's projections in the DFT code, Ir's d orbitals hold 8.04 electrons, and dxy + dx²−y² − (dxz + dyz)/2 − dz² is −0.25, with z along the axis of Vzz. These counts move charge from anions to cations, so they compare only between sites with like neighbours, and to about 0.03 electron. A positive imbalance makes Vzz more positive, but uneven p orbitals, which aren't counted, often outweigh it.", "The gradient at Ir is less sure than the known error says.", "At Sr and As, a coarser mesh of k-points may change the gradient by up to a quarter, or by 0.04 × 10²¹ V/m² where it is small.", "The remaining notes are on the crystal's structure and ground state.", "Another structure of this formula, one from Alexandria in space group Cmcm, lies 45 meV per atom below the crystal."]}, "run_times": {"this_property": ["r²SCAN single point with electric field gradients (4 atoms, 12,544 k-points): 2.7 min on 4 vCPUs (Intel Xeon).", "r²SCAN single point with electric field gradients on a coarser k-mesh as a check (4 atoms, 5,324 k-points): 93 s on 4 vCPUs (Intel Xeon).", "r²SCAN single point (4 atoms, 2,560 k-points): 11 s on 4 vCPUs (AMD EPYC).", "Together these used 18 vCPU-minutes."]}}